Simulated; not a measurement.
{"formula": "VRuRhGa", "space_group": "F-43m", "property": "Mössbauer parameters", "of": {"nucleus": "99Ru"}, "method": {"name": "r²SCAN", "program": "dft", "known_error": "In our tests its isomer shifts missed 11 measured ones by 0.06 mm/s on average, of a range of 1.9."}, "notes": ["The parameters are for atoms at rest. Velocities are for the γ ray of 89.4 keV.", "The hyperfine field rests on the calculated magnetic order, leaves out its orbital and dipolar parts, which can be as large, and isn't given as a value. In our tests on two oxides, with parallel spins, it was 0.9 and 2.9 times the measured one.", "The isomer shift is against Ru metal, from the density at the nucleus by a straight line that is fitted to the measured shifts of 11 sites. Four of those are complex ions, which we calculated in salts of our own choice.", "The remaining notes are on the crystal's structure and ground state.", "r²SCAN can give a metal moments that are too large, or that the real one lacks, and can choose the wrong order."], "values": {"sites": {"Ru": {"isomer_shift_mm_per_s": -0.37, "quadrupole_coupling_mm_per_s": 0, "contact_hyperfine_field_T": null}}}, "structure": {"cell": {"a": 5.994}, "sites": [["V", "4a", 0, 0, 0], ["Ru", "4c", 0.25, 0.25, 0.25], ["Rh", "4d", 0.75, 0.75, 0.75], ["Ga", "4b", 0.5, 0.5, 0.5]], "relaxed_in": "r²SCAN", "starting_structure": "a calculated one from the Alexandria database"}, "ground_state": {"method": "r²SCAN", "program": "dft", "energy_above_hull_meV_per_atom": 49, "magnetic_order": "ferromagnetic"}, "notes_on_the_results": {"notes": ["At Ru the calculation gives a contact hyperfine field of +2.4 T, counted as positive along the crystal's net spin moment.", "By Löwdin's projections, Ru's d orbitals hold 7.47 electrons. These counts move charge from anions to cations, so they compare only between sites with like neighbours, and to about 0.03 electron."]}, "run_times": {"this_property": ["r²SCAN single point with electric field gradients (4 atoms, 26×26×26 k-mesh, spin-polarised): 51 s on 16 vCPUs (AMD EPYC).", "r²SCAN single point with electric field gradients (4 atoms, 19×19×19 k-mesh, spin-polarised): 75 s on 4 vCPUs (AMD EPYC).", "r²SCAN single point (4 atoms, 16×16×16 k-mesh, spin-polarised): 52 s on 4 vCPUs (AMD EPYC).", "Together these used 22 vCPU-minutes."]}}